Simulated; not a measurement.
{"formula": "In5P3Te3", "space_group": "Pmm2", "property": "electric field gradients and quadrupole couplings", "method": {"name": "r²SCAN+rVV10", "program": "dft", "known_error": "In our tests on 74 crystals, 83 quadrupole couplings of various elements lay typically 10% from the measured ones, and within 25% four times in five, though small ones can be far off."}, "notes": ["The gradients are for atoms at rest. Vzz is the tensor's principal value of largest size. A coupling is the size of eQVzz/h, for the isotope's tabulated quadrupole moment Q (Stone, IAEA, INDC(NDS)-0833, 2021). A site's number counts its element's sites in the structure's order.", "Spin–orbit coupling is left out, which can move the gradients at and beside In and Te. In our tests it moved some heavy elements' by next to nothing, and Bi's in Bi₂Se₃ by over half."], "caution": "Some of these results are doubtful; see the notes after them.", "values": {"sites": {"In1": {"Vzz_1e21_V_per_m2": 0.71, "asymmetry": 0.82, "Vzz_axis": "along a", "isotope": "115In", "quadrupole_coupling_size_MHz": 13.2, "highest_NQR_line_MHz": 2.08}, "In2": {"Vzz_1e21_V_per_m2": -6.03, "asymmetry": 0.99, "isotope": "115In", "quadrupole_coupling_size_MHz": 113, "highest_NQR_line_MHz": 17.2}, "In3": {"Vzz_1e21_V_per_m2": 4.41, "asymmetry": 0.35, "Vzz_axis": "towards a neighbouring Te", "isotope": "115In", "quadrupole_coupling_size_MHz": 82.3, "highest_NQR_line_MHz": 13.6}, "P1": {"Vzz_1e21_V_per_m2": -0.55, "asymmetry": 0.17}, "P2": {"Vzz_1e21_V_per_m2": 0.48, "asymmetry": 0.63}, "Te1": {"Vzz_1e21_V_per_m2": -53.8, "asymmetry": 0.46}, "Te2": {"Vzz_1e21_V_per_m2": -17.0, "asymmetry": 0.61}}}, "structure": {"cell": {"a": 4.247, "b": 12.805, "c": 6.04}, "sites": [["In", "1a", 0, 0, 0], ["In", "2g", 0, 0.3297, 0.0368], ["In", "2h", 0.5, 0.1566, 0.4989], ["P", "1c", 0.5, 0, 0.7594], ["P", "2g", 0, 0.159, 0.2578], ["Te", "1b", 0, 0.5, 0.3113], ["Te", "2h", 0.5, 0.3465, 0.7314]], "relaxed_in": "r²SCAN+rVV10", "starting_structure": "a calculated one, made by putting other elements into a structure from the Materials Project or the Crystallography Open Database and relaxing it with the learned potential PET-OMat"}, "ground_state": {"method": "r²SCAN+rVV10", "program": "dft", "energy_above_hull_meV_per_atom": 17, "magnetic_order": "none"}, "notes_on_the_results": {"notes": ["By Löwdin's projections, In1's p orbital along the axis of Vzz holds 0.55 electrons, and the two across it 0.56 each on average; In2's p orbital along the axis of Vzz holds 0.60 electrons, and the two across it 0.57 each on average; In3's p orbital along the axis of Vzz holds 0.56 electrons, and the two across it 0.57 each on average. These counts move charge from anions to cations, so they compare only between sites with like neighbours, and to about 0.03 electron. In our tests an imbalance of under 0.2 electron followed the gradient poorly.", "At P1, P2, Te1 and Te2, a coarser mesh of k-points may change the gradient by up to a quarter, or by 0.04 × 10²¹ V/m² where it is small.", "Where the asymmetry is near 1, Vzz's sign and axis say little.", "The remaining notes are on the crystal's structure and ground state.", "The ground state's bands, in r²SCAN+rVV10, touch or overlap only slightly, and that functional can close a real gap."]}, "run_times": {"this_property": ["r²SCAN+rVV10 single point with electric field gradients, 2 runs (11 atoms): 14 s (270 k-points) and 23 s (576 k-points) on 16 vCPUs (AMD EPYC).", "r²SCAN+rVV10 single point (11 atoms, 270 k-points): 28 s on 16 vCPUs (AMD EPYC).", "Together these used 17 vCPU-minutes."]}}